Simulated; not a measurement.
{"formula": "MnIrSb", "space_group": "F-43m", "property": "Mössbauer parameters", "of": {"nucleus": "193Ir"}, "method": {"name": "r²SCAN", "program": "dft", "known_error": "In our tests its isomer shifts missed 7 measured ones by 0.12 mm/s on average, of a range of 2.5, but none was in an alloy."}, "notes": ["The parameters are for atoms at rest. They are calculated with harder PAW data than usual. Velocities are for the γ ray of 73 keV.", "The hyperfine field rests on the calculated magnetic order, leaves out its orbital and dipolar parts, which can be as large, and isn't given as a value. It has hardly been tested at this nucleus, and may be several times off.", "The isomer shift is against Ir metal, from the density at the nucleus by a straight line that is fitted to the measured shifts of 7 sites. So few sites make the known error itself unsure, and five of them are complex ions, which we calculated in salts of our own choice.", "The line was fitted to shifts from −2.26 to +0.26 mm/s, so one outside that range may be further off.", "The values leave out spin–orbit coupling.", "The remaining notes are on the crystal's structure and ground state.", "r²SCAN can give a metal moments that are too large, or that the real one lacks, and can choose the wrong order.", "r²SCAN's large moments on Mn made several metals' volumes over 5% too large in our tests."], "caution": "The crystal's structure or ground state is in some doubt; see the notes after the results.", "structure": {"cell": {"a": 6.114}, "sites": [["Mn", "4a", 0, 0, 0], ["Ir", "4c", 0.25, 0.25, 0.25], ["Sb", "4b", 0.5, 0.5, 0.5]], "relaxed_in": "r²SCAN", "starting_structure": "a calculated one from the Materials Project"}, "values": {"sites": {"Ir": {"isomer_shift_mm_per_s": 0.31, "quadrupole_splitting_mm_per_s": 0, "contact_hyperfine_field_T": null}}}, "ground_state": {"method": "r²SCAN", "program": "dft", "energy_above_hull_meV_per_atom": 38, "magnetic_order": "ferromagnetic", "kind_of_order_is_decided_in_this_method": false}, "notes_on_the_results": {"notes": ["At Ir the calculation gives a contact hyperfine field of −120.8 T, counted as positive along the crystal's net spin moment.", "By Löwdin's projections, Ir's d orbitals hold 8.29 electrons. These counts move charge from anions to cations, so they compare only between sites with like neighbours, and to about 0.03 electron.", "The remaining notes are on the crystal's structure and ground state.", "The magnetic order is undecided, since the lowest states are too close to rank with confidence.", "A non-collinear magnetic order, of which none was calculated, is likely to be lower."]}, "run_times": {"this_property": ["r²SCAN single point with electric field gradients (3 atoms, 26×26×26 k-mesh, spin-polarised, 800 eV cutoff): 85 s on 16 vCPUs (AMD EPYC).", "r²SCAN single point with electric field gradients (3 atoms, 19×19×19 k-mesh, spin-polarised, 800 eV cutoff): 82 s on 4 vCPUs (AMD EPYC).", "r²SCAN single point (3 atoms, 16×16×16 k-mesh, spin-polarised): 37 s on 4 vCPUs (AMD EPYC).", "Together these used 31 vCPU-minutes."]}}